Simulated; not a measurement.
{"formula": "Fe2(PO4)3", "space_group": "R-3c", "property": "magnetic moments under pressure", "method": {"name": "r²SCAN+U (U = 2.5 eV on Fe), from cells of slightly less and more volume with the shape and atoms relaxed, at 0 K", "program": "dft", "known_error": "In our tests of r²SCAN on three strongly magnetic metals, the net moment's fall with pressure was within 12% of the measured one in two of them, but three times too small in YFe₂, and in 29 crystals whose d ln m/d ln V was 1 or more, another meta-GGA found no magnetic order in half, and typically differed by a factor of two in the rest."}, "notes": ["The remaining notes are on the crystal's structure and ground state.", "r²SCAN+U can choose the wrong magnetic order, or give one to a crystal that really has none."], "caution": "The crystal's structure or ground state is in some doubt; see the notes after the results.", "values": {"log_moment_slope_with_log_volume": 0.03, "hydrostatic_bulk_modulus_GPa": 81.6}, "structure": {"cell": {"a": 8.688, "c": 22.51}, "sites": [["Fe", "12c", 0, 0, 0.1446], ["P", "18e", 0.2825, 0, 0.25], ["O", "36f", 0.0345, 0.2039, 0.905], ["O", "36f", 0.0341, 0.2015, 0.1948]], "relaxed_in": "r²SCAN+U (U = 2.5 eV on Fe)", "starting_structure": "a calculated one from the Alexandria database"}, "ground_state": {"method": "r²SCAN+U", "program": "dft", "energy_above_hull_meV_per_atom": 184, "magnetic_order": "ferromagnetic"}, "notes_on_the_results": {"notes": ["With 2% less and more volume (steps of 0.02 in ln V), and the shape and atoms relaxed, in the same magnetic order, the pressure changes by +1.61 and −1.65 GPa, which is a bulk modulus of 81.6 GPa. Each 1% of volume changes a by 0.10% and c by 0.79%.", "The integral of the spin density's size, which is 0.78 μB per atom, changes by −0.06% when squeezed and by +0.06% when stretched, so d ln m/d ln V is 0.03. The net moment doesn't change.", "The remaining notes are on the crystal's structure and ground state.", "The Fe ions lie on a symmetry axis and, by a rough count from the net moment, may have their d level partly filled, and no run started from a Jahn–Teller distortion that alternates from ion to ion. So r²SCAN+U could have missed a gap that needs such a distortion, or an order of the orbitals or charges.", "The crystal comes out as a metal with its U, which suits insulators: a U favours moments, and an order of charges or orbitals that would open a gap can be missed."]}, "run_times": {"this_property": ["r²SCAN+U relaxation in a fixed cell, 7 runs (34 atoms, 6×6×6 k-mesh, spin-polarised): from 44 s (2 steps) to 91 s (5 steps) on 16 vCPUs (AMD EPYC), summing to 7.6 min."]}}